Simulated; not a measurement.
{"formula": "La2In3Sn", "space_group": "Pmm2", "property": "electric field gradients and quadrupole couplings", "method": {"name": "r²SCAN", "program": "dft", "known_error": "In our tests on 74 crystals, 83 quadrupole couplings of various elements lay typically 10% from the measured ones, and within 25% four times in five, though small ones can be far off."}, "notes": ["The gradients are for atoms at rest. Vzz is the tensor's principal value of largest size. A coupling is the size of eQVzz/h, for the isotope's tabulated quadrupole moment Q (Stone, IAEA, INDC(NDS)-0833, 2021). A site's number counts its element's sites in the structure's order.", "Spin–orbit coupling is left out, which can move the gradients at and beside In and Sn. In our tests it moved some heavy elements' by next to nothing, and Bi's in Bi₂Se₃ by over half."], "caution": "Some of these results are doubtful; see the notes after them.", "structure": {"cell": {"a": 4.471, "b": 4.777, "c": 8.264}, "sites": [["La", "1a", 0, 0, 0], ["La", "1b", 0, 0.5, 0.4901], ["In", "1c", 0.5, 0, 0.3335], ["In", "1c", 0.5, 0, 0.665], ["In", "1d", 0.5, 0.5, 0.8238], ["Sn", "1d", 0.5, 0.5, 0.1592]], "relaxed_in": "r²SCAN", "starting_structure": "a calculated one from the Alexandria database"}, "values": {"sites": {"La1": {"Vzz_1e21_V_per_m2": 2.16, "asymmetry": 0.91, "isotope": "139La", "quadrupole_coupling_size_MHz": 10.8, "highest_NQR_line_MHz": 2.1}, "La2": {"Vzz_1e21_V_per_m2": 2.2, "asymmetry": 0.77, "isotope": "139La", "quadrupole_coupling_size_MHz": 11.0, "highest_NQR_line_MHz": 2.2}, "In1": {"Vzz_1e21_V_per_m2": 6.03, "asymmetry": 0.96, "Vzz_axis": "along b", "isotope": "115In", "quadrupole_coupling_size_MHz": 113, "highest_NQR_line_MHz": 17.3}, "In2": {"Vzz_1e21_V_per_m2": 1.65, "asymmetry": 0.91, "Vzz_axis": "along c (towards a neighbouring In)", "isotope": "115In", "quadrupole_coupling_size_MHz": 30.8, "highest_NQR_line_MHz": 4.77}, "In3": {"Vzz_1e21_V_per_m2": 4.52, "asymmetry": 0.23, "Vzz_axis": "along c (towards a neighbouring Sn)", "isotope": "115In", "quadrupole_coupling_size_MHz": 84.3, "highest_NQR_line_MHz": 14.0}, "Sn": {"Vzz_1e21_V_per_m2": -11.5, "asymmetry": 0.14}}}, "ground_state": {"method": "r²SCAN", "program": "dft", "energy_above_hull_meV_per_atom": 63, "magnetic_order": "none"}, "notes_on_the_results": {"notes": ["By Löwdin's projections, In1's p orbital along the axis of Vzz holds 0.68 electrons, and the two across it 0.81 each on average; In2's p orbital along the axis of Vzz holds 0.74 electrons, and the two across it 0.80 each on average; In3's p orbital along the axis of Vzz holds 0.69 electrons, and the two across it 0.81 each on average. These counts move charge from anions to cations, so they compare only between sites with like neighbours, and to about 0.03 electron. In our tests an imbalance of under 0.2 electron followed the gradient poorly.", "At La1, La2 and Sn, a coarser mesh of k-points may change the gradient by up to a quarter, or by 0.04 × 10²¹ V/m² where it is small.", "Where the asymmetry is near 1, Vzz's sign and axis say little."]}, "run_times": {"this_property": ["r²SCAN single point with electric field gradients (6 atoms, 2,184 k-points): 38 s on 16 vCPUs (AMD EPYC).", "r²SCAN single point with electric field gradients (6 atoms, 1,056 k-points): 65 s on 4 vCPUs (Intel Xeon).", "r²SCAN single point (6 atoms, 540 k-points): 51 s on 4 vCPUs (Intel Xeon).", "Together these used 18 vCPU-minutes."]}}